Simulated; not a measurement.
{"property": "migration barrier of a dopant or an impurity", "host": "Y3Al5O12", "host_structure": "garnet", "guest": "S", "defect": "interstitial S", "charge": -2, "unpaired_electrons": 0, "choice_of_charge": "A rough first look in r²SCAN tried the charges +2, 0 and −2. This one was taken as the lowest of those over part of the gap. It needn't be the stable one at a given Fermi level.", "definition": "The highest point of the lowest path that was found on which the guest can travel without end in at least one direction, counted from the defect's lowest form (a form is a relaxed local minimum), at a fixed charge and spin. As for diffusion in equilibrium, the path needn't pass through that form, though a guest that starts there has to get out of it first. The guest may take a host atom's site while that atom stays beside it (within 3.3 Å for the lowest form, unless the path has a lower one, and about 4.7 Å on the way, or 0.3 Å more in the larger cell). It leaves out the energy to form the defect, and any trapping at others.", "method": "Plane-wave PAW DFT in our DFT code, on the host's r²SCAN lattice, with the supercell fixed and all atoms free. Forms were relaxed from many starts and joined by climbing-image elastic bands, in r²SCAN at 420 eV, in 80 sites with one mean-value k-point. The search then went on from its low forms and hops in 320 sites with the Γ point. In all it took 221 relaxations and 164 bands in r²SCAN. r²SCAN's barrier is from single points on the deciding structures, at 520 eV with one mean-value k-point. HSE06's adds to each of those the change from r²SCAN to HSE06 in the 80-site cell, where both relaxed the forms and the bands. HSE06 had no search of its own. The barrier has no spin polarisation. Single points at 420 eV, with the searches' k-points, then tested the lowest form and the highest saddle against r²SCAN's triplet and, if that lay under 2.5 eV above, against a start with opposite spins. Warnings about magnetism can come from those. A charged cell has a uniform background, and no correction, which would nearly cancel in a barrier. There is no zero-point, thermal, spin–orbit or added dispersion term.", "known_errors": "Against measured barriers of interstitials, r²SCAN missed 13 in covalent semiconductors, mostly silicon, by 0.11 eV on average (at worst 0.75 too low); 5 of H, Li and He in TiO₂, SnO₂ and In₂O₃ by 0.42 eV on average (at worst 1.15 too low); and 10 loosely measured ones, most in nitrides, by 0.43 eV on average (at worst 1.15 too low). HSE06 did about as well. None was of a halogen or in HfO₂, ZrO₂ or Al₂O₃, and a measured barrier can include trapping or be along a harder direction. The search can miss a lower form or path. A second one, with other random starts and twice the effort, moved 3 of 97 barriers by over 0.1 eV. VASP, on the same structures, came within 0.02 eV of 18 r²SCAN barriers of closed-shell defects in hosts with a gap, on average, and 0.11 at worst.", "doubts": ["Some of these results are doubtful; see the notes after them."], "migration_barrier_eV": {"r2SCAN": 2.21, "HSE06": 2.15}, "r2SCAN_barrier_is_for_travel": "along [1 -1 -1]", "directions": {"about": "These are r²SCAN's as relaxed, and those by extent count from form A. Directions and planes are in the conventional cell, and stand for their equivalents, which together may span more dimensions than one path does. All but the lowest had a lighter search, and so are upper bounds.", "r2SCAN_barriers_by_extent_of_travel_eV": {"along [1 -1 -1]": 2.21, "in all three dimensions": 2.36}}, "path": {"about": "Structures and energies here are r²SCAN's as relaxed, before the final single points, and energies count from form A. A letter stands for all of a form's copies by symmetry, and a hop may be taken either way. Up to five of the lowest forms are listed, with those on the path. Other atoms than those named may lie well off their sites.", "forms": {"A": {"r2SCAN_energy_eV": 0.0, "is": "S 0.3 Å from a site of O, with a displaced O atom 3.2 Å from it. Nearest to the guest are 2 Al at 2.17 to 2.29 Å and 2 Y at 2.62 to 2.63 Å."}, "B": {"r2SCAN_energy_eV": 0.18, "is": "S 0.3 Å from a site of O, with a displaced O atom 2.9 Å from it. Nearest to the guest are 2 Al at 2.12 to 2.26 Å and 2 Y at 2.60 to 2.63 Å."}, "C": {"r2SCAN_energy_eV": 0.59, "is": "S 0.4 Å from a site of O, with a displaced O atom 2.6 Å from it. Nearest to the guest are 2 Al at 2.17 to 2.24 Å, 2 Y at 2.50 to 2.65 Å and 1 O at 2.64 Å."}, "D": {"r2SCAN_energy_eV": 0.66, "is": "S 0.3 Å from a site of O, with a displaced O atom 3.7 Å from it. Nearest to the guest are 2 Al at 2.14 to 2.23 Å and 1 Y at 2.64 Å."}, "E": {"r2SCAN_energy_eV": 0.67, "is": "S on a site of O, with a displaced O atom 4.3 Å from it. Nearest to the guest are 2 Al at 2.11 to 2.26 Å and 2 Y at 2.57 to 2.60 Å."}, "F": {"r2SCAN_energy_eV": 0.71, "is": "S on a site of O, with a displaced O atom 3.2 Å from it. Nearest to the guest are 2 Al at 2.12 to 2.21 Å and 1 Y at 2.65 Å."}, "G": {"r2SCAN_energy_eV": 0.73, "is": "S on a site of O, with a displaced O atom 4.7 Å from it. Nearest to the guest are 2 Al at 2.15 to 2.23 Å and 2 Y at 2.58 to 2.59 Å."}, "H": {"r2SCAN_energy_eV": 0.73, "is": "S 0.4 Å from a site of O, with a displaced O atom 2.7 Å from it. Nearest to the guest are 2 Al at 2.16 to 2.26 Å, 2 Y at 2.50 to 2.63 Å and 1 O at 2.68 Å."}, "I": {"r2SCAN_energy_eV": 1.42, "is": "S 1.0 Å from a site of O, with a displaced O atom 2.5 Å from it. Nearest to the guest are 2 Al at 2.13 to 2.19 Å, 1 Al at 2.49 Å and 2 O at 2.50 to 2.60 Å."}, "J": {"r2SCAN_energy_eV": 2.18, "is": "S between the sites. Nearest to the guest are 2 Al at 2.21 Å, 2 Y at 2.43 Å and 4 O at 2.58 to 2.77 Å."}}, "hops": [{"hop": 1, "between": ["D", "A"], "largest_moves": "O by 2.6 Å and O by 1.8 Å", "r2SCAN_energies_along_it_eV": [0.66, 0.89, 0.95, 1.4, 1.73, 1.4, 0.79, 0.17, 0.0]}, {"hop": 2, "between": ["D", "F"], "largest_moves": "Al by 0.7 Å, O by 0.7 Å and O by 0.6 Å", "r2SCAN_energies_along_it_eV": [0.66, 0.73, 0.87, 0.75, 0.71]}, {"hop": 3, "between": ["F", "E"], "largest_moves": "O by 0.8 Å and O by 0.7 Å", "r2SCAN_energies_along_it_eV": [0.71, 0.71, 0.7, 0.69, 0.67]}, {"hop": 4, "between": ["C", "E"], "largest_moves": "O by 2.4 Å and O by 1.7 Å", "r2SCAN_energies_along_it_eV": [0.59, 1.05, 1.81, 1.92, 1.78, 1.34, 0.87, 0.67]}, {"hop": 5, "between": ["J", "C"], "largest_moves": "S by 1.6 Å, O by 1.3 Å and O by 1.2 Å", "r2SCAN_energies_along_it_eV": [2.18, 2.21, 2.05, 1.73, 1.08, 0.59], "is_the_highest": true}, {"hop": 6, "between": ["C", "G"], "largest_moves": "O by 1.7 Å, O by 1.6 Å and O by 1.4 Å", "r2SCAN_energies_along_it_eV": [0.59, 0.78, 1.05, 1.19, 1.24, 1.12, 0.87, 0.73]}, {"hop": 7, "between": ["I", "G"], "largest_moves": "O by 1.5 Å, O by 1.4 Å and S by 0.8 Å", "r2SCAN_energies_along_it_eV": [1.42, 1.46, 1.47, 1.39, 1.23, 1.06, 0.87, 0.73]}, {"hop": 8, "between": ["I", "I"], "largest_moves": "S by 1.8 Å, O by 1.7 Å and O by 1.2 Å", "r2SCAN_energies_along_it_eV": [1.42, 1.46, 1.57, 1.69, 1.78, 1.7, 1.55, 1.47, 1.42]}], "a_sequence_of_hops_that_repeats": [1, 2, 3, 4, 5, 5, 6, 7, 8, 7, 6, 4, 3, 2, 1], "at_the_highest_saddle": "Nearest to the guest are 2 Al at 2.17 to 2.26 Å, 2 Y at 2.42 to 2.46 Å and 2 O at 2.56 Å."}, "r2SCAN_as_relaxed_by_sites_in_the_supercell_eV": {"80": 1.68, "320": 2.21, "80, for the larger cell's form and saddle": 1.83}, "structures": {"about": "The cells are the host's r²SCAN ones. The atoms are those within 4.5 Å of the guest, in Å from it, as r²SCAN relaxed them. The saddle needn't lie beside the lowest form.", "space_group": "Ia-3d (230)", "conventional_cell_ang": [[12.009, 0.0, 0.0], [0.0, 12.009, 0.0], [0.0, 0.0, 12.009]], "supercell_ang": [[12.009, 12.009, 0.0], [12.009, -12.009, 0.0], [-12.009, 0.0, -12.009]], "lowest_form": ["S 0.00 0.00 0.00", "Al 0.91 -1.17 1.58", "Al 1.10 0.50 -1.94", "Y -2.49 0.80 -0.07", "Y 0.83 1.99 1.51", "O 1.22 2.24 -1.18", "O 0.57 -1.52 -2.31", "O -1.80 -2.19 -0.38", "O 2.72 -0.21 -1.27", "O -1.59 1.74 1.90", "O 1.48 0.07 2.68", "O -0.35 -2.27 2.11", "Al -0.63 -2.62 -1.60", "O 2.09 -2.25 0.87", "O -0.26 0.76 -3.14", "O -2.06 1.85 -1.88", "O -2.78 -0.76 1.76", "Al -2.16 -2.57 1.40", "Al -2.15 0.42 2.92", "Al -2.07 0.55 -3.09", "O 3.23 1.64 1.04", "Al 3.86 0.43 -0.09", "Y 2.38 -2.62 -1.63", "Y -0.68 3.52 -1.55", "O -3.37 -0.27 -1.96", "O -0.34 3.83 0.87", "O 0.51 -3.83 -0.96", "O -2.69 3.11 -0.09", "O 1.97 0.79 -3.56", "O -0.93 -0.17 4.05", "Al -2.16 3.53 1.55", "Y 0.85 -4.11 1.41", "O 0.49 2.23 3.84"], "highest_saddle": ["S 0.00 0.00 0.00", "Al -1.66 -0.17 1.38", "Al 1.64 -1.55 -0.04", "Y 1.92 1.45 -0.24", "Y -1.83 -0.06 -1.64", "O -2.30 1.09 0.22", "O 2.11 -0.47 -1.37", "O 2.38 -0.55 1.26", "O -0.32 -0.78 2.63", "O -2.31 -1.50 0.34", "O 0.36 -2.80 0.53", "O 1.22 1.66 2.33", "O 0.33 3.15 -0.66", "Al 1.56 -0.12 2.90", "O -1.12 -2.49 -1.87", "Al -1.65 2.90 -0.07", "O -0.24 0.43 -3.35", "Al -1.49 -3.12 -0.09", "Al 1.68 -0.14 -3.13", "O -1.90 2.36 -1.90", "O 1.98 1.70 -2.60", "O -2.71 0.46 2.68", "O -1.09 3.40 1.68", "O 2.77 -2.85 -0.64", "Al 0.05 2.84 2.90", "Y 0.04 2.83 -3.03", "Y 0.03 -3.08 2.88", "O -4.06 0.22 -1.39", "O 1.18 -1.90 -3.67", "O 4.13 1.14 -0.47", "Al 0.03 -3.10 -3.07", "O 2.84 3.35 0.53", "Al -4.22 1.41 0.00", "O 1.92 -1.91 3.55"]}, "notes_on_the_results": {"doubts": ["r²SCAN's barrier changed by +0.52 eV from the smaller supercell to the larger, so it may not be converged in the cell's size.", "In r²SCAN a form with the displaced host atom further from the guest, or the host further rearranged, lies up to 0.4 eV below the lowest compact form. It isn't the zero here, so the barrier may be too low by that much, or the defect may break up before it travels."]}, "warnings_in_any_run_including_those_set_aside": {"cutoff_below_recommended": "The cutoff of 420 eV is below the recommended 500 eV.", "lost_moment": "An atom or the cell lost its initial magnetic moment.", "changed_orbitals": "An atom's p, d or f electrons moved to other orbitals or atoms between two SCF runs.", "barrier_in_doubt": "The path is highest at an end point, so it has no barrier, to the accuracy of force_tolerance.", "neb_end_point": "The first end point has a residual force of 0.482 eV/Å, so the barrier from this end point is underestimated."}, "run_times": ["a first look at one charge, with several r²SCAN relaxations side by side, in our DFT code (81 atoms): 324 s on 16 vCPUs (AMD EPYC).", "a stretch of the search, which is many r²SCAN relaxations and elastic bands, in our DFT code, 5 runs (81 to 321 atoms): 2,286 to 6,508 s each on 16 vCPUs (AMD EPYC).", "r²SCAN single point, in our DFT code, 2 runs (81 atoms): 13 to 15 s each on 16 vCPUs (AMD EPYC).", "r²SCAN single point, at the higher cutoff and on the finer mesh, in our DFT code, 4 runs (321 atoms): 84 to 95 s each on 16 vCPUs (AMD EPYC).", "relaxations in r²SCAN and then in HSE06, in our DFT code, 2 runs (81 atoms): 53 to 62 s each on 16 vCPUs (AMD EPYC).", "elastic bands in r²SCAN and then in HSE06, with their ends' relaxations, in our DFT code, 2 runs (81 atoms): 404 to 435 s each on 16 vCPUs (AMD EPYC).", "HSE06 single point, in our DFT code (81 atoms): 47 s on 16 vCPUs (AMD EPYC).", "r²SCAN single points that test a closed shell against spin-polarised states, in our DFT code, 3 runs (81 to 321 atoms): 41 to 259 s each on 16 vCPUs (AMD EPYC)."]}